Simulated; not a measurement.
{"formula": "Cu8Ge", "space_group": "I4/mmm", "property": "relaxed structure and formation energy", "method": {"name": "r²SCAN", "program": "dft", "known_error": "On alloys and other crystals with few anions or none in our tests, it missed measured formation enthalpies by 0.05 eV per atom and volumes by 1.5% on average. Its competing phases and elements may have used one too. Put on one zero, their energies agreed within 0.13 meV per atom in nine of ten, but about one magnetic run in fifty ended in another state."}, "notes": ["A learned potential took the relaxation's first steps, and DFT finished it. No distortion of lower symmetry was looked for, except any that an order of spins or orbitals brings, so the crystal may be unstable against one.", "The hull is built from a list of measured and predicted phases of these elements, in the same method. Most of those were relaxed by a learned potential and then loosely by DFT, which in a few left the potential's cell as it was.", "In our tests the cohesive energies of 22 transition metals missed by 0.4 eV per atom on average, and a compound carries its elements' errors in proportion.", "The states at the Fermi level are averaged over about 0.1 eV.", "A label such as Cu1 counts that element's sites, in the structure's order.", "The formation energy is relative to fcc Cu and diamond Ge.", "Our list of phases has no other structure of this formula, so none was compared."], "values": {"formation_energy_eV_per_atom": 0.01, "energy_above_hull_meV_per_atom": 10, "cohesive_energy_eV_per_atom": 3.88, "band_gap_eV": 0.0, "states_at_fermi_level_per_eV_per_atom": 0.28, "unenhanced_sommerfeld_coefficient_mJ_per_K2_per_mol_of_atoms": 0.67, "density_g_per_cm3": 9.06, "volume_Å3_per_atom": 11.84, "magnetic_order": "none", "dimensions_of_bonding": 3, "is_polar": false, "nearest_neighbours_Å": {"Cu–Cu": 2.51, "Cu–Ge": 2.55}, "neighbours": {"Cu1": "10 Cu at 2.53 to 2.58 Å and 2 Ge at 2.58 Å [cuboctahedron]", "Cu2": "11 Cu at 2.51 to 2.58 Å and 1 Ge at 2.55 Å [cuboctahedron]", "Ge": "12 Cu (4 at 2.55 and 8 at 2.58 Å) [cuboctahedron]"}, "shortest_distances_of_other_pairs_Å": {"Ge–Ge": 3.67}, "lowest_mixture_of_other_formulas": [{"formula": "Cu", "share_of_atoms": 0.889}, {"formula": "Ge", "share_of_atoms": 0.111}], "energy_above_that_mixture_meV_per_atom": 10}, "structure": {"cell": {"a": 7.614, "c": 3.675}, "sites": [["Cu", "8h", 0.3318, 0.3318, 0], ["Cu", "8i", 0.3355, 0, 0], ["Ge", "2a", 0, 0, 0]], "relaxed_in": "r²SCAN", "before_relaxation": {"source": "a calculated one from the Alexandria database", "space_group": "I4/mmm", "cell": {"a": 7.762, "c": 3.68}, "sites": [["Cu", "8h", 0.3314, 0.3314, 0], ["Cu", "8i", 0.3353, 0, 0], ["Ge", "2a", 0, 0, 0]]}}, "notes_on_the_results": {"notes": ["The relaxed crystal is itself among the listed phases, one from Alexandria.", "No lower state came from starting with parallel spins."]}, "run_times": {"relaxation_and_ground_state": ["The learned potential PET-MAD, first guess at the structure, which DFT may not use (9 atoms): 13 s on 4 vCPUs (AMD EPYC).", "r²SCAN single point, 5 runs (9 atoms): from 6 s (320 k-points, light settings) to 16 s (1,029 k-points) on 4 vCPUs, summing to 49 s.", "r²SCAN relaxation, 2 runs (9 atoms): 14 s (360 k-points, 7 steps) and 31 s (1,029 k-points, 5 steps) on 4 vCPUs (Intel Xeon 6975P-C).", "r²SCAN single point with band energies (9 atoms, 375 k-points, bands at 229 k-points): 16 s on 4 vCPUs (AMD EPYC 9R45).", "Together these used 8.2 vCPU-minutes."]}}